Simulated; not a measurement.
{"formula": "Zn3Ga8", "space_group": "Pm-3m", "property": "relaxed structure and formation energy", "method": {"name": "r²SCAN", "program": "dft", "known_error": "On alloys and other crystals with few anions or none in our tests, it missed measured formation enthalpies by 0.05 eV per atom and volumes by 1.5% on average. Its competing phases and elements may have used any of our builds. Put on one zero, their energies agreed within 0.13 meV per atom in nine of ten, but about one magnetic run in fifty ended in another state."}, "notes": ["The hull is built from a list of measured and predicted phases of these elements, in the same method. Most of those were relaxed by a learned potential and then loosely by DFT, which in a few left the potential's cell as it was.", "The states at the Fermi level are averaged over about 0.1 eV.", "The formation energy is relative to hcp Zn and α-Ga.", "Our list of phases has no other structure of this formula, so none was compared."], "structure": {"cell": {"a": 5.836}, "sites": [["Zn", "3c", 0, 0.5, 0.5], ["Ga", "8g", 0.2311, 0.2311, 0.2311]], "relaxed_in": "r²SCAN", "before_relaxation": {"source": "a calculated one from the Alexandria database", "space_group": "R-3m", "cell": {"a": 8.536, "c": 10.027}, "sites": [["Zn", "9d", 0.5, 0, 0.5], ["Ga", "6c", 0, 0, 0.2628], ["Ga", "18h", 0.153, 0.847, 0.5721]]}}, "values": {"formation_energy_eV_per_atom": 0.058, "energy_above_hull_meV_per_atom": 58, "cohesive_energy_eV_per_atom": 2.41, "band_gap_eV": 0.0, "states_at_fermi_level_per_eV_per_atom": 0.3, "unenhanced_sommerfeld_coefficient_mJ_per_K2_per_mol_of_atoms": 0.7, "density_g_per_cm3": 6.3, "volume_Å3_per_atom": 18.07, "magnetic_order": "none", "dimensions_of_bonding": 3, "is_polar": false, "nearest_neighbours_Å": {"Zn–Ga": 2.6}, "neighbours": {"Zn": "8 Ga at 2.60 Å [cube]", "Ga": "3 Zn at 2.60 Å and 6 Ga (3 at 2.70 and 3 at 3.14 Å)"}, "lowest_mixture_of_other_formulas": [{"formula": "Ga", "share_of_atoms": 0.727}, {"formula": "Zn", "share_of_atoms": 0.273}], "energy_above_that_mixture_meV_per_atom": 58}, "notes_on_the_results": {"notes": ["DFT reaches this structure both by itself and after a learned potential has taken the relaxation's first steps. No distortion of lower symmetry was looked for, except any that an order of spins or orbitals brings, so the crystal may be unstable against one.", "The crystal's relaxation began in space group R-3m with 11 atoms in the primitive cell, and ended within 0.03 Å of the higher symmetry of space group Pm-3m.", "The relaxed crystal is itself among the listed phases, one from Alexandria.", "No moments survive from a start with parallel spins."]}, "run_times": {"relaxation_and_ground_state": ["The learned potential PET-MAD, first guess at the structure, which DFT may not use (11 atoms): 12 s on 4 vCPUs (AMD EPYC).", "r²SCAN single point, 4 runs (11 atoms): from 9 s (196 k-points, light settings) to 14 s (196 k-points, spin-polarised, light settings) on 4 vCPUs (AMD EPYC), summing to 43 s.", "r²SCAN relaxation, 2 runs (11 atoms): 9 s (196 k-points, 7 steps) and 10 s (500 k-points, 4 steps) on 16 vCPUs (AMD EPYC).", "r²SCAN relaxation (11 atoms, 108 k-points, 4 steps): 13 s on 4 vCPUs (AMD EPYC).", "r²SCAN single point with band energies (11 atoms, 256 k-points, bands at 125 k-points): 9 s on 16 vCPUs (AMD EPYC).", "Together these used 12 vCPU-minutes."]}}